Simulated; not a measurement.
{"formula": "Tl2Y4Cu4S9", "space_group": "C2/m", "property": "electric field gradients and quadrupole couplings", "method": {"name": "r²SCAN", "program": "dft", "known_error": "In our tests on 74 crystals, 83 quadrupole couplings of various elements lay typically 10% from the measured ones, and within 25% four times in five, though small ones can be far off."}, "notes": ["The gradients are for atoms at rest. Vzz is the tensor's principal value of largest size. A coupling is the size of eQVzz/h, for the isotope's tabulated quadrupole moment Q (Stone, IAEA, INDC(NDS)-0833, 2021). A site's number counts its element's sites in the structure's order.", "Spin–orbit coupling is left out, which can move the gradients at and beside Tl. In our tests it moved some heavy elements' by next to nothing, and Bi's in Bi₂Se₃ by over half.", "We haven't compared a gradient at Tl with measurement, so the known error doesn't cover it.", "The remaining notes are on the crystal's structure and ground state.", "r²SCAN puts Cu's and Ag's filled d levels too high, so such a compound's gap is typically 0.6 to 1.1 eV too narrow, and can close."], "caution": "Some of these results are doubtful; see the notes after them.", "values": {"sites": {"Tl": {"Vzz_1e21_V_per_m2": -6.3, "asymmetry": 0.26}, "Y1": {"Vzz_1e21_V_per_m2": -2.4, "asymmetry": 0.67}, "Y2": {"Vzz_1e21_V_per_m2": 1.07, "asymmetry": 0.55}, "Cu1": {"Vzz_1e21_V_per_m2": -3.21, "asymmetry": 0.99, "isotope": "63Cu", "quadrupole_coupling_size_MHz": 17.1, "highest_NQR_line_MHz": 9.82}, "Cu2": {"Vzz_1e21_V_per_m2": 1.73, "asymmetry": 0.83, "Vzz_axis": "at 63° to its shortest bond (to S)", "isotope": "63Cu", "quadrupole_coupling_size_MHz": 9.23, "highest_NQR_line_MHz": 5.12}, "S1": {"Vzz_1e21_V_per_m2": -2.22, "asymmetry": 0.46, "isotope": "33S", "quadrupole_coupling_size_MHz": 3.72, "highest_NQR_line_MHz": 1.92}, "S2": {"Vzz_1e21_V_per_m2": 4.82, "asymmetry": 0.73, "isotope": "33S", "quadrupole_coupling_size_MHz": 8.09, "highest_NQR_line_MHz": 4.39}, "S3": {"Vzz_1e21_V_per_m2": 2.74, "asymmetry": 0.83, "isotope": "33S", "quadrupole_coupling_size_MHz": 4.6, "highest_NQR_line_MHz": 2.55}, "S4": {"Vzz_1e21_V_per_m2": -4.84, "asymmetry": 0.86, "isotope": "33S", "quadrupole_coupling_size_MHz": 8.12, "highest_NQR_line_MHz": 4.54}, "S5": {"Vzz_1e21_V_per_m2": 8.93, "asymmetry": 0.51, "isotope": "33S", "quadrupole_coupling_size_MHz": 15.0, "highest_NQR_line_MHz": 7.81}}}, "structure": {"cell": {"a": 13.753, "b": 3.935, "c": 15.93, "beta": 109.52}, "sites": [["Tl", "4i", 0.0244, 0, 0.7696], ["Y", "4i", 0.2331, 0, 0.6043], ["Y", "4i", 0.3456, 0, 0.9464], ["Cu", "4i", 0.2519, 0, 0.2302], ["Cu", "4i", 0.4318, 0, 0.5396], ["S", "2a", 0, 0, 0], ["S", "4i", 0.1368, 0, 0.4246], ["S", "4i", 0.2987, 0, 0.1023], ["S", "4i", 0.3446, 0, 0.7778], ["S", "4i", 0.3916, 0, 0.3756]], "relaxed_in": "r²SCAN", "starting_structure": "a guess, made by putting other elements into another crystal's structure, and relaxing or resizing it with learned potentials"}, "ground_state": {"method": "r²SCAN", "program": "dft", "energy_above_hull_meV_per_atom": 1, "magnetic_order": "none"}, "notes_on_the_results": {"notes": ["By Löwdin's projections, Cu1's d orbitals hold 9.78 electrons, and dxy + dx²−y² − (dxz + dyz)/2 − dz² is −0.01, with z along the axis of Vzz; Cu2's d orbitals hold 9.79 electrons, and dxy + dx²−y² − (dxz + dyz)/2 − dz² is 0.00, with z along the axis of Vzz. These counts move charge from anions to cations, so they compare only between sites with like neighbours, and to about 0.03 electron. A positive imbalance makes Vzz more positive, but uneven p orbitals, which aren't counted, often outweigh it.", "Where the asymmetry is near 1, Vzz's sign and axis say little."]}, "run_times": {"this_property": ["r²SCAN single point with electric field gradients (19 atoms, 120 k-points): 6 s on 16 vCPUs (AMD EPYC).", "r²SCAN single point (19 atoms, 120 k-points): 21 s on 16 vCPUs (Intel Xeon).", "Together these used 7.2 vCPU-minutes."]}}